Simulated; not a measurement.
{"material": "amorphous In₅₆Al₁₈Sn₁₅Si₁₁ oxide", "family": "amorphous oxide semiconductors", "design": {"base": "In", "second": "Al", "second_percent": 18, "third": "Sn", "third_percent": 15, "fourth": "Si", "fourth_percent": 11}, "nominal_atomic_percent": {"Al": 6.84, "In": 21.29, "O": 61.98, "Si": 4.18, "Sn": 5.7}, "method": "One cell of this glass, which learned potentials quenched from the melt and DFT then relaxed. One cell's values scatter about the glass's. Springs kept the hot anions from pairing. So fast a quench leaves more disorder than a real glass has, and the composition may really crystallise or unmix. VASP then calculated the cells in r²SCAN+rVV10 at one k-point, without spin. A cell counts as relaxed if no force is over 0.15 eV/Å. A learned potential proposes how the ions follow a strain or a field, and directions in which it slides are pinned. That can leave one cell's modulus a fifth too high. The moduli are Voigt's averages, an upper bound. Neighbours are counted within 1.32 times the cation's usual distance to its three nearest anions, and their means are over the cations. The mean bond length averages each kind of bond's median. The formation energy is from the elements' crystals and molecules, whose runs had their own cutoff and k-meshes, with no correction. The electrons' responses are plain r²SCAN's. ε∞ is from our DFT code, by perturbation theory on a 3×3×3 mesh, with the cells as VASP had relaxed them. The ions' part of κ is VASP's, with Born charges from a finite field at one k-point. The spectrum is VASP's, of independent electrons on a 3×3×3 mesh, with the empty bands raised by HSE06's shift. Tauc's line is fitted where α is 30,000 to 200,000 per cm, and no gap is given where it ends well below the cells' lowest transitions. The index is at 633 nm, from our DFT code's ε∞, with that spectrum's dispersion.", "check_against_measurements": {"summary": "Against measurements on dense films and bulk glasses of oxides and oxynitrides, this method's mean error, and its root-mean-square error in a change, were: density 1% low and 5% (45 cases); Young's modulus 18% low and 21% (29 cases); index 1% high and 3% (34 cases); dielectric constant κ 3% low and 37% (76 cases); Tauc gap 13% low and 23% (31 cases, and 1 with no value). Over amorphous materials of all sorts, they were 1% high and 2% for 50 bond lengths, and 1% high and 13% for 53 coordination numbers. No formation energy or thermal conductivity was compared. Those cases had ε∞ from VASP's finite field at one k-point, so the index and κ with our DFT code's ε∞ haven't been compared with measurements.", "properties": {"density": {"bar": "met", "least_change_taken_as_resolved": "12%"}, "Young's modulus": {"bar": "missed, with an error in a change of 21% (23% among films), against a bar of 11% and 64% for predicting no change", "least_change_taken_as_resolved": "26%"}, "refractive index": {"bar": "missed, with an error in a change of 4.1% among films, against a bar of 3.5% and 19% for predicting no change", "least_change_taken_as_resolved": "7%"}, "dielectric constant κ": {"bar": "missed, with an error in a change of 37% (45% among films), against a bar of 15% and 90% for predicting no change", "least_change_taken_as_resolved": "57%"}, "mean bond length": {"bar": "missed, with an error in a change of 2.7% among films, against a bar of 2% and 22% for predicting no change", "least_change_taken_as_resolved": "4%"}, "mean coordination number": {"bar": "missed, with an error in a change of 13% (15% among films), against a bar of 10% and 69% for predicting no change", "least_change_taken_as_resolved": "17%"}}}, "atoms_in_the_cell": {"Al": 7, "In": 21, "O": 62, "Si": 4, "Sn": 6}, "density_g_per_cm3": 5.826, "youngs_modulus_gpa": 101.095, "mean_coordination": 5.289, "mean_bond_length_angstrom": 2.048, "formation_energy_ev_per_atom": -2.155, "static_dielectric_constant": 15.127, "refractive_index": 2.013, "bulk_modulus_gpa": 89.196, "shear_modulus_gpa": 38.554, "electronic_dielectric_constant": 3.888, "hse06_gap_between_levels_at_gamma_ev": 2.66, "failures": [], "structure_from_the_learned_potential": {"cubic_cell_side_angstrom": 10.832, "positions_angstrom": {"Al": [[8.64, 8.906, 6.691], [7.826, 0.065, 8.775], [4.802, 2.575, 0.902], [4.153, 7.025, 0.23], [1.986, 8.695, 3.418], [3.213, 3.872, 5.822], [4.407, 1.306, 7.137]], "In": [[3.524, 1.158, 3.366], [6.886, 5.49, 10.632], [5.928, 4.037, 3.765], [9.43, 9.611, 3.674], [6.151, 4.586, 7.008], [0.735, 7.847, 6.11], [8.587, 8.99, 0.229], [4.566, 7.064, 5.436], [7.499, 6.916, 3.637], [10.521, 3.854, 10.295], [7.9, 1.655, 6.081], [2.054, 6.106, 8.41], [1.781, 8.892, 10.695], [2.832, 5.985, 2.995], [10.645, 6.946, 1.705], [9.202, 6.29, 8.509], [0.335, 3.308, 7.011], [1.054, 3.139, 3.371], [0.125, 0.858, 1.275], [10.773, 0.167, 7.909], [5.069, 10.457, 10.257]], "O": [[2.605, 8.112, 7.02], [2.695, 7.177, 10.037], [7.86, 10.452, 7.038], [7.413, 1.825, 8.648], [1.476, 1.764, 7.882], [7.016, 3.408, 5.529], [5.785, 8.338, 3.947], [2.704, 7.484, 4.508], [10.651, 8.595, 0.409], [5.527, 8.709, 6.449], [0.276, 7.113, 8.147], [2.589, 2.593, 4.786], [4.055, 5.178, 0.275], [4.058, 8.962, 0.49], [6.77, 9.61, 9.409], [6.304, 5.833, 4.912], [1.805, 10.045, 8.682], [10.029, 5.139, 1.006], [1.669, 4.597, 9.974], [5.013, 0.854, 1.1], [10.182, 2.695, 2.208], [7.456, 1.001, 0.142], [7.018, 5.24, 1.941], [3.36, 10.757, 6.643], [8.917, 7.885, 2.475], [7.279, 2.612, 2.629], [4.905, 6.28, 7.41], [0.359, 1.923, 10.322], [7.868, 7.683, 7.663], [2.071, 4.403, 1.83], [3.21, 9.874, 3.128], [2.025, 4.702, 6.848], [10.302, 9.392, 6.677], [1.956, 0.059, 0.355], [10.729, 3.854, 5.034], [5.826, 0.87, 6.17], [10.063, 6.45, 5.703], [4.27, 9.167, 8.682], [3.89, 5.008, 4.623], [3.177, 2.73, 0.13], [8.458, 6.963, 10.4], [5.977, 3.236, 10.592], [9.842, 1.671, 6.75], [4.175, 1.116, 8.958], [9.202, 10.678, 1.841], [6.751, 9.548, 1.505], [9.382, 10.428, 9.396], [4.463, 7.025, 2.038], [8.444, 3.459, 10.755], [1.786, 7.707, 1.947], [1.521, 1.234, 2.772], [4.529, 2.981, 2.602], [0.594, 5.776, 3.486], [7.336, 5.031, 8.614], [8.883, 5.154, 3.736], [10.114, 4.403, 8.381], [8.107, 8.619, 5.036], [7.948, 0.292, 4.244], [4.417, 3.106, 6.872], [0.484, 9.026, 4.198], [5.647, 7.082, 10.107], [5.485, 0.114, 3.487]], "Si": [[10.28, 5.355, 4.562], [3.048, 9.545, 7.664], [7.325, 2.408, 10.176], [2.723, 4.309, 0.332]], "Sn": [[6.351, 10.004, 5.164], [5.914, 7.927, 8.298], [4.891, 9.07, 2.325], [2.252, 1.346, 9.673], [7.143, 0.635, 2.182], [8.676, 3.984, 2.032]]}}, "structure_relaxed_by_dft": {"cubic_cell_side_angstrom": 10.797, "positions_angstrom": {"Al": [[8.623, 8.874, 6.668], [7.812, 0.076, 8.758], [4.782, 2.591, 0.908], [4.153, 6.999, 0.258], [1.959, 8.658, 3.39], [3.199, 3.842, 5.785], [4.392, 1.312, 7.117]], "In": [[3.505, 1.146, 3.351], [6.924, 5.485, 10.595], [5.894, 4.044, 3.754], [9.386, 9.591, 3.653], [6.118, 4.586, 6.979], [0.749, 7.789, 6.08], [8.546, 8.964, 0.221], [4.516, 7.06, 5.441], [7.452, 6.901, 3.635], [10.488, 3.85, 10.256], [7.88, 1.666, 6.067], [2.171, 6.09, 8.346], [1.779, 8.855, 10.631], [2.807, 5.944, 2.98], [10.59, 6.944, 1.686], [9.213, 6.26, 8.426], [0.349, 3.295, 6.976], [1.024, 3.083, 3.346], [0.118, 0.8, 1.233], [10.756, 0.165, 7.871], [5.065, 10.426, 10.242]], "O": [[2.64, 8.069, 6.982], [2.713, 7.144, 10.008], [7.85, 10.419, 7.023], [7.389, 1.834, 8.595], [1.51, 1.768, 7.84], [6.988, 3.406, 5.501], [5.75, 8.318, 3.96], [2.66, 7.449, 4.497], [10.623, 8.672, 0.468], [5.518, 8.679, 6.451], [0.345, 7.046, 8.118], [2.56, 2.556, 4.77], [4.029, 5.159, 0.322], [4.052, 8.927, 0.499], [6.772, 9.572, 9.397], [6.269, 5.834, 4.945], [1.8, 9.994, 8.631], [10.012, 5.111, 1.029], [1.669, 4.587, 9.912], [4.998, 0.867, 1.111], [10.12, 2.644, 2.193], [7.415, 1.001, 0.115], [6.984, 5.236, 1.944], [3.364, 10.721, 6.604], [8.86, 7.866, 2.459], [7.226, 2.612, 2.603], [4.818, 6.251, 7.432], [0.366, 1.919, 10.282], [7.853, 7.662, 7.65], [2.008, 4.371, 1.822], [3.192, 9.834, 3.142], [2.019, 4.688, 6.794], [10.291, 9.334, 6.668], [1.987, 0.052, 0.334], [10.692, 3.832, 4.998], [5.817, 0.875, 6.168], [9.993, 6.404, 5.731], [4.268, 9.144, 8.67], [3.877, 4.982, 4.596], [3.164, 2.725, 0.13], [8.502, 6.938, 10.356], [5.942, 3.239, 10.546], [9.83, 1.659, 6.709], [4.18, 1.115, 8.929], [9.134, 10.656, 1.826], [6.713, 9.517, 1.497], [9.376, 10.42, 9.374], [4.453, 6.996, 2.064], [8.405, 3.467, 10.713], [1.786, 7.668, 1.918], [1.502, 1.182, 2.746], [4.492, 2.986, 2.604], [0.57, 5.812, 3.495], [7.311, 5.05, 8.566], [8.833, 5.138, 3.733], [10.041, 4.344, 8.334], [8.077, 8.597, 5.02], [7.923, 0.31, 4.235], [4.403, 3.106, 6.85], [0.457, 8.98, 4.172], [5.648, 7.051, 10.099], [5.462, 0.124, 3.49]], "Si": [[10.231, 5.34, 4.557], [3.058, 9.511, 7.632], [7.289, 2.417, 10.123], [2.69, 4.296, 0.333]], "Sn": [[6.334, 9.982, 5.164], [5.903, 7.889, 8.289], [4.868, 9.041, 2.333], [2.259, 1.354, 9.639], [7.109, 0.641, 2.172], [8.644, 3.965, 2.038]]}}, "run_times": ["r²SCAN response to a field in our DFT code, 4 runs (97 to 100 atoms): 27 to 31 s each on one H100."]}